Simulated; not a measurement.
{"material": "PbHf₀.₅Ti₀.₅O₃/Ba₀.₅Sr₀.₅HfO₃ on Ba₀.₅Sr₀.₅HfO₃(001)", "family": "junctions of perovskite oxides", "design": {"substrate": "Ba0.5Sr0.5HfO3", "face": "001", "first": "PbHf0.5Ti0.5O3", "second": "Ba0.5Sr0.5HfO3"}, "junction": "PbHf₀.₅Ti₀.₅O₃/Ba₀.₅Sr₀.₅HfO₃ on Ba₀.₅Sr₀.₅HfO₃(001)", "structure": "perovskite", "substrate": "Ba₀.₅Sr₀.₅HfO₃", "face": "(001)", "method": {"program": "dft", "version": "0.2.0 for most permittivities and relaxations of superlattices", "settings": "PAW at 520 eV. Each layer is relaxed in r²SCAN as a strained bulk crystal. Its band edges are those of a dielectric-dependent hybrid, which is PBE0 with its share of exact exchange set once to the inverse of the layer's electronic permittivity in r²SCAN. r²SCAN adds the shifts from a finer k-mesh and from spin–orbit coupling. The potentials at the atoms of an r²SCAN superlattice line up the two layers, whose middles are held while the interfaces relax, and the barriers are the mean of its two interfaces'."}, "check_against_measurements": {"summary": "The barrier for holes was compared with five measured junctions (Schafranek et al., 2011; Treske et al., 2015; Baniecki et al., 2017; Kim et al., 2019; Hoffmann et al., 2026), which are too few for a verdict. Two of the five are photoemission values that their authors think 0.3 and 0.4 eV too small, and two more junctions were left out since laboratories disagree. Its mean error was 0.58 eV in a value, more than the measured values' mean size of 0.34 eV, and 0.43 eV in a change between two junctions, which beats predicting no change (0.73 eV) only through one of the five. Two barriers calculated as 1.1 eV were measured as 0.16 and 0.30 eV, and one calculated as −0.54 eV as 0.15 eV. HSE06, which hadn't been chosen beforehand, did better on the same five, with 0.37 eV in a value and 0.16 eV in a change. The barrier for electrons did worse than predicting no change, with a mean error of 1.2 eV on six junctions, whose values were derived from valence offsets and gaps, or from tunnelling fits that their authors call underestimates (Kim et al., 2017 and 2019; Cho et al., 2021). Alloys and the gaps are unchecked.", "properties": {"barrier for holes": {"bar": "missed, with too few cases, an error in a change of 0.43 eV, against a bar of 0.35 and 0.73 for predicting no change, and an error in a value of 0.58 eV, against a bar of 0.17", "least_change_taken_as_resolved": "0.75 eV"}}, "failed": {"barrier for electrons": "an error in a change of 0.83 eV, against a bar of 0.13 and 0.27 for predicting no change"}}, "warnings": "An alloy is one small ordered cell, the interfaces are undoped, and the atoms don't vibrate. Whether a layer could be grown, or would relax its strain, separate or take another structure, is untested. Each bulk layer keeps a centre of inversion, so a ferroelectric is calculated unpolarised. The superlattice's free planes can polarise. In five junctions with a titanate, barring their moves in the plane changed the r²SCAN line-up by up to 0.05 eV. Relaxed in the DFT code's r²SCAN, eleven alloys' lattice constants lay from 0.1% below to 0.8% above the interpolated ones, so an alloy's strains can be out by that much. Two B cations in equal amounts are in rock-salt order, whose gap may be far from a random alloy's. The layers share an AO plane at one interface and a BO₂ plane at the other, and the barriers are the mean of the two. Those planes leave no charge even where the cations' valences differ, so any electron gas is left out.", "definitions": "The barrier for electrons is the second layer's conduction edge less the first's, and that for holes is the first's valence edge less the second's. Of the four methods, the last is the result, and the only one that the check against measurements speaks of. The substrate only sets the lattice in the plane. Strain is positive under tension, against a lattice that in an alloy is interpolated linearly between calculated ones.", "barriers_from_the_first_layer_into_the_second_eV": {"r²SCAN": {"electrons": 1.388, "holes": 0.629}, "HSE06": {"electrons": 1.307, "holes": 0.915}, "dielectric-dependent hybrid": {"electrons": 1.551, "holes": 1.304}, "that hybrid with spin–orbit coupling": {"electrons": 1.614, "holes": 1.293}}, "calculated_alignment": "straddling (type I)", "layers": [{"material": "PbHf₀.₅Ti₀.₅O₃", "is_an_ordered_model_of_an_alloy": true, "strains_along_the_cell_vectors_in_the_plane_percent": [2.72, 2.72], "principal_strains_in_the_plane_percent": [2.72, 2.72], "strain_along_the_growth_percent": -2.16, "mean_bonds_A": {"Hf–O": 2.104, "Ti–O": 1.999}, "mean_B_O_B_angles_degrees": {"in the plane": 165.9, "across the plane": 162.7}, "electronic_permittivity_r2scan": 6.56, "share_of_exact_exchange": 0.152, "orbitals_of_the_edges_r2scan": {"valence": {"O 2p": 0.766, "Pb 6s": 0.23}, "conduction": {"O 2p": 0.016, "Hf 5d": 0.15, "Ti 3d": 0.81, "Pb 6p": 0.023}}, "gap_eV": {"r²SCAN": 2.4, "HSE06": 3.201, "dielectric-dependent hybrid": 3.203, "that hybrid with spin–orbit coupling": 3.093}, "structure_before_relaxing_A": {"symbols": ["O", "O", "O", "O", "O", "O", "O", "O", "O", "O", "O", "O", "Hf", "Ti", "Ti", "Hf", "Pb", "Pb", "Pb", "Pb"], "cell": [[5.844, 0.0, 0.0], [0.0, 5.844, 0.0], [0.0, 0.0, 7.91727]], "positions": [[1.3149, 1.6071, -0.197918], [4.2369, 1.3149, 0.197918], [1.6071, 4.5291, -0.197918], [4.5291, 4.2369, 0.197918], [0.29222, 0.0, 1.979318], [2.62978, 2.922, 1.979318], [1.3149, 1.6071, 4.156554], [4.2369, 1.3149, 3.760717], [1.6071, 4.5291, 4.156554], [4.5291, 4.2369, 3.760717], [-0.29222, 0.0, 5.937953], [3.21422, 2.922, 5.937953], [0.0, 0.0, 0.0], [2.922, 2.922, 0.0], [0.0, 0.0, 3.958635], [2.922, 2.922, 3.958635], [2.922, 0.0, 1.979318], [0.0, 2.922, 1.979318], [2.922, 0.0, 5.937953], [0.0, 2.922, 5.937953]]}, "structure_after_relaxing_A": {"symbols": ["O", "O", "O", "O", "O", "O", "O", "O", "O", "O", "O", "O", "Hf", "Ti", "Ti", "Hf", "Pb", "Pb", "Pb", "Pb"], "cell": [[5.844, 0.0, 0.0], [0.0, 5.844, 0.0], [-0.060499, 0.0, 7.872543]], "positions": [[1.436581, 1.489482, 7.617768], [4.347134, 1.489733, 0.254695], [1.436367, 4.354267, 7.617847], [4.34692, 4.354518, 0.254775], [0.284017, -0.000429, 2.038465], [2.607733, 2.921571, 1.897807], [1.394885, 1.432267, 4.190967], [4.38883, 1.432518, 3.681496], [1.394671, 4.411482, 4.191046], [4.388616, 4.411733, 3.681576], [5.499484, 0.000429, 5.834078], [3.175768, 2.922429, 5.974736], [0.0, 0.0, -0.0], [2.922, 2.922, -0.0], [-0.030249, 0.0, 3.936271], [2.891751, 2.922, 3.936271], [3.013131, 0.00101, 1.963176], [-0.121381, 2.92301, 1.973095], [2.77037, -0.00101, 5.909366], [0.060882, 2.92099, 5.899448]]}}, {"material": "Ba₀.₅Sr₀.₅HfO₃", "is_an_ordered_model_of_an_alloy": true, "strains_along_the_cell_vectors_in_the_plane_percent": [0.0, 0.0], "principal_strains_in_the_plane_percent": [0.0, 0.0], "strain_along_the_growth_percent": 0.06, "mean_bonds_A": {"Hf–O": 2.083}, "mean_B_O_B_angles_degrees": {"in the plane": 167.6, "across the plane": 164.3}, "electronic_permittivity_r2scan": 4.21, "share_of_exact_exchange": 0.237, "orbitals_of_the_edges_r2scan": {"valence": {"O 2p": 0.997}, "conduction": {"O 2p": 0.016, "Hf 5d": 0.984}}, "gap_eV": {"r²SCAN": 4.418, "HSE06": 5.423, "dielectric-dependent hybrid": 6.058, "that hybrid with spin–orbit coupling": 6.0}, "structure_before_relaxing_A": {"symbols": ["O", "O", "O", "O", "O", "O", "O", "O", "O", "O", "O", "O", "Hf", "Hf", "Hf", "Hf", "Ba", "Sr", "Ba", "Sr"], "cell": [[5.844, 0.0, 0.0], [0.0, 5.844, 0.0], [0.0, 0.0, 8.264]], "positions": [[1.3149, 1.6071, -0.206617], [4.2369, 1.3149, 0.206617], [1.6071, 4.5291, -0.206617], [4.5291, 4.2369, 0.206617], [0.292177, 0.0, 2.066], [2.629823, 2.922, 2.066], [1.3149, 1.6071, 4.338617], [4.2369, 1.3149, 3.925383], [1.6071, 4.5291, 4.338617], [4.5291, 4.2369, 3.925383], [-0.292177, 0.0, 6.198], [3.214177, 2.922, 6.198], [0.0, 0.0, 0.0], [2.922, 2.922, 0.0], [0.0, 0.0, 4.132], [2.922, 2.922, 4.132], [2.922, 0.0, 2.066], [0.0, 2.922, 2.066], [2.922, 0.0, 6.198], [0.0, 2.922, 6.198]]}, "structure_after_relaxing_A": {"symbols": ["O", "O", "O", "O", "O", "O", "O", "O", "O", "O", "O", "O", "Hf", "Hf", "Hf", "Hf", "Ba", "Sr", "Ba", "Sr"], "cell": [[5.844, 0.0, 0.0], [0.0, 5.844, 0.0], [0.0, 0.0, 8.269036]], "positions": [[1.339058, 1.582951, 7.994732], [4.294497, 1.372496, 0.001668], [1.549503, 4.471504, 8.267368], [4.504942, 4.261049, 0.274304], [0.161336, 0.234651, 2.067259], [2.685296, 2.762743, 2.067259], [1.339058, 1.582951, 4.408822], [4.294497, 1.372496, 4.13285], [1.549503, 4.471504, 4.136186], [4.504942, 4.261049, 3.860214], [5.682664, -0.234651, 6.201777], [3.158704, 3.081257, 6.201777], [-0.0, -0.0, 0.0], [2.922, 2.922, 0.0], [-0.0, -0.0, 4.134518], [2.922, 2.922, 4.134518], [2.949366, -0.027577, 2.067259], [0.038569, 2.882416, 2.067259], [2.894634, 0.027577, 6.201777], [-0.038569, 2.961584, 6.201777]]}}], "superlattice": {"thicknesses_A": {"Ba₀.₅Sr₀.₅HfO₃": 22.7, "PbHf₀.₅Ti₀.₅O₃": 25.6}, "atoms_held": [1, 3, 6, 8, 11, 14, 17, 20, 23, 26, 29, 31, 34, 36, 39, 42, 45, 48, 51, 53, 56, 59, 63, 66, 70, 73, 76, 79, 82, 85, 89, 92, 95, 98, 102, 105, 108, 111, 115, 118], "structure_before_relaxing_A": {"symbols": ["O", "O", "O", "O", "O", "O", "O", "O", "O", "O", "O", "O", "O", "O", "O", "O", "O", "O", "O", "O", "O", "O", "O", "O", "O", "O", "O", "O", "O", "O", "O", "O", "O", "Hf", "Hf", "Hf", "Hf", "Hf", "Hf", "Hf", "Hf", "Hf", "Hf", "Hf", "Ba", "Ba", "Ba", "Sr", "Sr", "Sr", "Ba", "Ba", "Sr", "Sr", "Sr", "O", "O", "O", "O", "O", "O", "O", "O", "O", "O", "O", "O", "O", "O", "O", "O", "O", "O", "O", "O", "O", "O", "O", "O", "O", "O", "O", "O", "O", "O", "O", "O", "O", "O", "O", "O", "O", "O", "O", "Hf", "Hf", "Hf", "Ti", "Ti", "Ti", "Ti", "Ti", "Ti", "Ti", "Hf", "Hf", "Hf", "Pb", "Pb", "Pb", "Pb", "Pb", "Pb", "Pb", "Pb", "Pb", "Pb", "Pb", "Pb", "Pb"], "cell": [[5.844, 0.0, 0.0], [0.0, 5.844, 0.0], [-0.196622, 0.0, 48.325614]], "positions": [[1.142436, 1.582951, 48.05131], [1.339058, 1.582951, 7.994732], [1.339058, 1.582951, 16.263768], [4.294497, 1.372496, 8.270704], [4.294497, 1.372496, 16.53974], [1.352881, 4.471504, 48.323946], [1.549503, 4.471504, 8.267368], [1.549503, 4.471504, 16.536404], [4.504942, 4.261049, 8.54334], [4.504942, 4.261049, 16.812376], [0.161336, 0.234651, 2.067259], [0.161336, 0.234651, 10.336295], [0.161336, 0.234651, 18.605331], [2.685296, 2.762743, 2.067259], [2.685296, 2.762743, 10.336295], [2.685296, 2.762743, 18.605331], [1.339058, 1.582951, 4.408822], [1.339058, 1.582951, 12.677858], [1.339058, 1.582951, 20.946894], [4.294497, 1.372496, 4.13285], [4.294497, 1.372496, 12.401886], [4.294497, 1.372496, 20.670922], [1.549503, 4.471504, 4.136186], [1.549503, 4.471504, 12.405222], [1.549503, 4.471504, 20.674258], [4.504942, 4.261049, 3.860214], [4.504942, 4.261049, 12.12925], [4.504942, 4.261049, 20.398286], [5.682664, 5.609349, 6.201777], [5.682664, 5.609349, 14.470813], [3.158704, 3.081257, 6.201777], [3.158704, 3.081257, 14.470813], [3.158704, 3.081257, 22.739849], [0.0, 0.0, -0.0], [0.0, 0.0, 8.269036], [0.0, 0.0, 16.538072], [2.922, 2.922, 8.269036], [2.922, 2.922, 16.538072], [0.0, 0.0, 4.134518], [0.0, 0.0, 12.403554], [0.0, 0.0, 20.67259], [2.922, 2.922, 4.134518], [2.922, 2.922, 12.403554], [2.922, 2.922, 20.67259], [2.949366, 5.816423, 2.067259], [2.949366, 5.816423, 10.336295], [2.949366, 5.816423, 18.605331], [0.038569, 2.882416, 2.067259], [0.038569, 2.882416, 10.336295], [0.038569, 2.882416, 18.605331], [2.894634, 0.027577, 6.201777], [2.894634, 0.027577, 14.470813], [5.805431, 2.961584, 6.201777], [-0.038569, 2.961584, 14.470813], [-0.038569, 2.961584, 22.739849], [1.481955, 1.489482, 24.45321], [1.421456, 1.489482, 32.325753], [1.360957, 1.489482, 40.198296], [4.332009, 1.489733, 24.96268], [4.27151, 1.489733, 32.835223], [4.211011, 1.489733, 40.707766], [4.347134, 1.489733, 0.254695], [1.481741, 4.354267, 24.453289], [1.421242, 4.354267, 32.325832], [1.360743, 4.354267, 40.198375], [4.331795, 4.354518, 24.96276], [4.271296, 4.354518, 32.835303], [4.210797, 4.354518, 40.707846], [4.34692, 4.354518, 0.254775], [0.268892, 5.843571, 26.74645], [0.208393, 5.843571, 34.618993], [0.147894, 5.843571, 42.491536], [2.592608, 2.921571, 26.605792], [2.532109, 2.921571, 34.478335], [2.47161, 2.921571, 42.350878], [1.37976, 1.432267, 28.898952], [1.319261, 1.432267, 36.771495], [1.258762, 1.432267, 44.644038], [4.373705, 1.432518, 28.389481], [4.313206, 1.432518, 36.262024], [4.252707, 1.432518, 44.134567], [1.379546, 4.411482, 28.899031], [1.319047, 4.411482, 36.771574], [1.258548, 4.411482, 44.644117], [4.373491, 4.411733, 28.389561], [4.312992, 4.411733, 36.262104], [4.252493, 4.411733, 44.134647], [5.544858, 0.000429, 22.66952], [5.484359, 0.000429, 30.542063], [5.42386, 0.000429, 38.414606], [5.363361, 0.000429, 46.287149], [3.160643, 2.922429, 30.682721], [3.100144, 2.922429, 38.555264], [3.039645, 2.922429, 46.427807], [-0.015125, 0.0, 24.707985], [-0.075624, 0.0, 32.580528], [-0.136123, 0.0, 40.453071], [2.906875, 2.922, 24.707985], [2.846376, 2.922, 32.580528], [2.785877, 2.922, 40.453071], [2.922, 2.922, 0.0], [-0.045374, 0.0, 28.644256], [-0.105873, 0.0, 36.516799], [-0.166372, 0.0, 44.389342], [2.876626, 2.922, 28.644256], [2.816127, 2.922, 36.516799], [2.755628, 2.922, 44.389342], [2.998006, 0.00101, 26.671161], [2.937507, 0.00101, 34.543704], [2.877008, 0.00101, 42.416247], [5.707494, 2.92301, 26.68108], [5.646995, 2.92301, 34.553623], [5.586496, 2.92301, 42.426166], [2.815744, 5.84299, 22.744808], [2.755245, 5.84299, 30.617351], [2.694746, 5.84299, 38.489894], [2.634247, 5.84299, 46.362437], [0.045757, 2.92099, 30.607433], [-0.014742, 2.92099, 38.479976], [-0.075241, 2.92099, 46.352519]]}, "structure_after_relaxing_A": {"symbols": ["O", "O", "O", "O", "O", "O", "O", "O", "O", "O", "O", "O", "O", "O", "O", "O", "O", "O", "O", "O", "O", "O", "O", "O", "O", "O", "O", "O", "O", "O", "O", "O", "O", "Hf", "Hf", "Hf", "Hf", "Hf", "Hf", "Hf", "Hf", "Hf", "Hf", "Hf", "Ba", "Ba", "Ba", "Sr", "Sr", "Sr", "Ba", "Ba", "Sr", "Sr", "Sr", "O", "O", "O", "O", "O", "O", "O", "O", "O", "O", "O", "O", "O", "O", "O", "O", "O", "O", "O", "O", "O", "O", "O", "O", "O", "O", "O", "O", "O", "O", "O", "O", "O", "O", "O", "O", "O", "O", "O", "Hf", "Hf", "Hf", "Ti", "Ti", "Ti", "Ti", "Ti", "Ti", "Ti", "Hf", "Hf", "Hf", "Pb", "Pb", "Pb", "Pb", "Pb", "Pb", "Pb", "Pb", "Pb", "Pb", "Pb", "Pb", "Pb"], "cell": [[5.844, 0.0, 0.0], [0.0, 5.844, 0.0], [-0.196622, 0.0, 48.325614]], "positions": [[1.211537, 1.516506, 48.313768], [1.339058, 1.582951, 7.994732], [1.351947, 1.573238, 16.265333], [4.294497, 1.372496, 8.270704], [4.310391, 1.396497, 16.530603], [1.26454, 4.311719, 48.474826], [1.549503, 4.471504, 8.267368], [1.532729, 4.462255, 16.528463], [4.504942, 4.261049, 8.54334], [4.486222, 4.282218, 16.797927], [0.069473, 0.188216, 2.091548], [0.161336, 0.234651, 10.336295], [0.138936, 0.232361, 18.588949], [2.801764, 2.788184, 2.038234], [2.685296, 2.762743, 10.336295], [2.697315, 2.791041, 18.599144], [1.337899, 1.593522, 4.3452], [1.339058, 1.582951, 12.677858], [1.240465, 1.693585, 20.8452], [4.278774, 1.331368, 4.180393], [4.294497, 1.372496, 12.401886], [4.251809, 1.372427, 20.684952], [1.58672, 4.47703, 4.111605], [1.549503, 4.471504, 12.405222], [1.629713, 4.583361, 20.644074], [4.553954, 4.216451, 3.910318], [4.504942, 4.261049, 12.12925], [4.558843, 4.22144, 20.423603], [5.710471, 5.604617, 6.208189], [5.682664, 5.609349, 14.470813], [3.142847, 3.075326, 6.199421], [3.158704, 3.081257, 14.470813], [3.044162, 3.18068, 22.732105], [0.102935, -0.045013, 0.059216], [0.0, 0.0, 8.269036], [-0.005096, 0.001374, 16.526277], [2.922, 2.922, 8.269036], [2.920377, 2.92731, 16.530299], [0.009244, -0.01523, 4.147152], [0.0, 0.0, 12.403554], [-0.037709, 0.020387, 20.63638], [2.958178, 2.919744, 4.135289], [2.922, 2.922, 12.403554], [2.881198, 2.907182, 20.658], [2.972449, 5.828797, 2.049802], [2.949366, 5.816423, 10.336295], [2.939346, 5.817942, 18.600569], [0.135486, 2.864338, 2.038408], [0.038569, 2.882416, 10.336295], [0.02428, 2.878363, 18.591672], [2.897411, 0.024442, 6.201634], [2.894634, 0.027577, 14.470813], [5.815167, 2.95624, 6.185618], [-0.038569, 2.961584, 14.470813], [-0.171398, 2.969696, 22.696376], [1.429846, 1.623073, 24.465379], [1.421456, 1.489482, 32.325753], [1.237503, 1.546871, 40.271466], [4.337098, 1.553673, 24.604903], [4.27151, 1.489733, 32.835223], [4.12367, 1.469875, 40.603821], [4.290663, 1.457697, 0.07457], [1.610498, 4.475795, 24.674907], [1.421242, 4.354267, 32.325832], [1.335097, 4.374402, 40.242231], [4.466848, 4.327968, 24.801211], [4.271296, 4.354518, 32.835303], [4.186082, 4.349539, 40.642197], [4.377561, 4.279145, 0.255495], [0.224149, 5.85999, 26.717785], [0.208393, 5.843571, 34.618993], [-0.18234, 6.00524, 42.500066], [2.93962, 2.950971, 26.586345], [2.532109, 2.921571, 34.478335], [2.508719, 2.877571, 42.388311], [1.403581, 1.403298, 28.842824], [1.319261, 1.432267, 36.771495], [1.132389, 1.526711, 44.510002], [4.402184, 1.395883, 28.538022], [4.313206, 1.432518, 36.262024], [4.079678, 1.402952, 44.40393], [1.538583, 4.438379, 28.716763], [1.319047, 4.411482, 36.771574], [1.248579, 4.476307, 44.463769], [4.507435, 4.333909, 28.469717], [4.312992, 4.411733, 36.262104], [4.219275, 4.493295, 44.309245], [5.910839, -0.202631, 22.686641], [5.66567, -0.14019, 30.531892], [5.42386, 0.000429, 38.414606], [5.470955, 0.024964, 46.338667], [3.201698, 2.958721, 30.669825], [3.100144, 2.922429, 38.555264], [2.655533, 2.920355, 46.475601], [-0.148128, 0.056906, 24.693735], [-0.075624, 0.0, 32.580528], [-0.080613, -0.02956, 40.427486], [2.778887, 2.868389, 24.623092], [2.846376, 2.922, 32.580528], [2.946475, 2.945136, 40.454465], [3.079758, 2.923659, 0.128055], [-0.200695, 0.037839, 28.624927], [-0.105873, 0.0, 36.516799], [0.004574, -0.024534, 44.430863], [2.794275, 2.834604, 28.656386], [2.816127, 2.922, 36.516799], [2.875623, 3.030566, 44.416414], [2.590783, -0.273943, 26.70276], [2.937507, 0.00101, 34.543704], [3.139121, 0.095001, 42.485302], [5.439353, 3.030348, 26.597497], [5.646995, 2.92301, 34.553623], [5.99765, 2.727414, 42.417537], [2.631142, 5.661269, 22.746757], [2.575307, 5.809974, 30.600059], [2.694746, 5.84299, 38.489894], [3.08336, 6.066874, 46.291303], [-0.154308, 3.065969, 30.555675], [-0.014742, 2.92099, 38.479976], [0.232314, 2.822443, 46.505086]]}}, "run_times": ["r²SCAN relaxation of a strained layer in the DFT code, 4 runs (20 atoms): 64 to 240 s each on 16 vCPUs (AMD EPYC, Intel Xeon).", "r²SCAN bands and permittivity of a strained layer in the DFT code, 2 runs (20 atoms): 123 to 328 s each on 16 vCPUs (AMD EPYC, Intel Xeon).", "r²SCAN, HSE06, dielectric-dependent hybrid and spin–orbit levels of a strained layer in the DFT code, 2 runs (20 atoms): 259 to 412 s each on 16 vCPUs (AMD EPYC, Intel Xeon).", "r²SCAN relaxation of the superlattice (120 atoms): 728 s on 16 vCPUs (Intel Xeon)."]}